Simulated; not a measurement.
{"material": "amorphous Si₅₃Al₄₇ oxide", "family": "silicate glasses and oxynitrides", "design": {"base": "Si", "second": "Al", "second_percent": 47, "third": null, "third_percent": 0, "fourth": null, "fourth_percent": 0, "nitrogen": 0}, "nominal_atomic_percent": {"Al": 17.0, "O": 63.83, "Si": 19.17}, "method": "The learned potential PET-MAD-S 1.6 cooled 6 melts of about 100 atoms (starting temperature 3700 to 4500 K) at 81 to 99 K/ps, with its pressure corrected to DFT's, to 45% of their starting temperature, and then to 300 K in a few ps. r²SCAN+rVV10 then relaxed each glass's atoms and volume at 0 K. Springs kept the hot anions from pairing. So fast a quench leaves more disorder than a real glass has, and the composition may really crystallise or unmix. VASP then calculated the cells in r²SCAN+rVV10 at one k-point, without spin. A cell counts as relaxed if no force is over 0.15 eV/Å. A learned potential proposes how the ions follow a strain or a field, and directions in which it slides are pinned. That can leave one cell's modulus a fifth too high. The moduli are Voigt's averages, an upper bound. Neighbours are counted within 1.32 times the cation's usual distance to its three nearest anions, and their means are over the cations. The mean bond length averages each kind of bond's median. The formation energy is from the elements' crystals and molecules, whose runs had their own cutoff and k-meshes, with no correction. The electrons' responses are plain r²SCAN's. The spectrum is of independent electrons on a finer mesh, with the empty bands raised by HSE06's shift. Tauc's line is fitted where α is 30,000 to 200,000 per cm, and no gap is given where it ends well below the cells' lowest transitions. The index is at 633 nm, from ε∞ in a finite field, with that spectrum's dispersion.", "check_against_measurements": {"summary": "Against measurements on dense films and bulk glasses of oxides and oxynitrides, this method's mean error, and its root-mean-square error in a change, were: density 1% low and 5% (45 cases); Young's modulus 18% low and 21% (29 cases); index 1% high and 3% (34 cases); dielectric constant κ 3% low and 37% (76 cases); Tauc gap 13% low and 23% (31 cases, and 1 with no value). Over amorphous materials of all sorts, they were 1% high and 2% for 50 bond lengths, and 1% high and 13% for 53 coordination numbers. No formation energy or thermal conductivity was compared.", "properties": {"density": {"bar": "met", "least_change_taken_as_resolved": "12%"}, "Young's modulus": {"bar": "missed, with an error in a change of 21% (23% among films), against a bar of 11% and 64% for predicting no change", "least_change_taken_as_resolved": "26%"}, "refractive index": {"bar": "missed, with an error in a change of 4.1% among films, against a bar of 3.5% and 19% for predicting no change", "least_change_taken_as_resolved": "7%"}, "dielectric constant κ": {"bar": "missed, with an error in a change of 37% (45% among films), against a bar of 15% and 90% for predicting no change", "least_change_taken_as_resolved": "45%"}, "Tauc gap": {"bar": "missed, with an error in a change of 23%, against a bar of 9% and 39% for predicting no change", "least_change_taken_as_resolved": "26%"}, "mean bond length": {"bar": "missed, with an error in a change of 2.7% among films, against a bar of 2% and 22% for predicting no change", "least_change_taken_as_resolved": "4%"}, "mean coordination number": {"bar": "missed, with an error in a change of 13% (15% among films), against a bar of 10% and 69% for predicting no change", "least_change_taken_as_resolved": "17%"}}}, "density_g_per_cm3": {"mean": 2.539, "standard_error": 0.038, "cells": 6}, "youngs_modulus_gpa": {"mean": 82.763, "standard_error": 3.585, "cells": 6}, "refractive_index": {"mean": 1.538, "standard_error": 0.01, "cells": 4}, "static_dielectric_constant": {"mean": 5.474, "standard_error": 0.259, "cells": 4}, "tauc_gap_ev": {"mean": 6.27, "standard_error": 0.067, "cells": 4}, "mean_coordination": {"mean": 4.162, "standard_error": 0.025, "cells": 6}, "mean_bond_length_angstrom": {"mean": 1.703, "standard_error": 0.003, "cells": 6}, "formation_energy_ev_per_atom": {"mean": -3.027, "standard_error": 0.003, "cells": 6}, "reuss_lower_bound_on_youngs_modulus_gpa": 65.131, "neighbours": {"Al": {"O": {"number": 4.304, "median_distance_angstrom": 1.79}}, "O": {"Al": {"number": 1.152, "median_distance_angstrom": 1.79}, "Si": {"number": 1.207, "median_distance_angstrom": 1.62}}, "Si": {"O": {"number": 4.035, "median_distance_angstrom": 1.62}}}, "spectrum": {"note": "Near and below the gap it includes the defect states that so fast a quench leaves.", "photon_energy_ev": [5.3, 5.8, 6.3, 6.8, 7.3, 7.8, 8.3, 8.8, 9.3], "epsilon_2": [0.0, 0.004, 0.014, 0.056, 0.14, 0.275, 0.425, 0.628, 0.816]}, "notes_on_the_results": {"remarks": ["HSE06's highest filled and lowest empty levels at Γ, which may be a defect's, lie 5.91, 5.57, 5.81, 5.59 eV apart in the cells. It puts the six levels on each side of the gap 1.14 eV further apart, on average, than r²SCAN does.", "Tauc's line is fitted to the cells' mean r²SCAN spectrum of independent electrons, raised by that much, where α is 30,000 to 200,000 cm⁻¹. α first reaches 10,000 cm⁻¹ at 6.75 eV and 100,000 cm⁻¹ at 8.30 eV.", "The cells' own indices are 1.556, 1.512, 1.536, 1.547, and those cells' mean density is 2.516 g/cm³."]}, "run_times": ["melt and quench on the learned potential PET-MAD-S 1.6, 6 runs (97 to 102 atoms): 3,425 to 6,563 s each on 4 vCPUs (AMD EPYC, Intel Xeon).", "r²SCAN+rVV10 relaxation in VASP, 6 runs (97 to 102 atoms): 187 to 408 s each on 16 vCPUs (AMD EPYC, Intel Xeon).", "r²SCAN response to a field in VASP, 4 runs (97 to 102 atoms): 554 to 1,628 s each on 16 vCPUs (AMD EPYC, Intel Xeon).", "r²SCAN+rVV10 force constants in VASP, 4 runs (97 to 102 atoms): 451 to 645 s each on 16 vCPUs (AMD EPYC, Intel Xeon).", "r²SCAN+rVV10 elastic constants in VASP, 6 runs (97 to 102 atoms): 602 to 938 s each on 16 vCPUs (AMD EPYC, Intel Xeon).", "HSE06 levels in VASP, 4 runs (97 to 102 atoms): 114 to 128 s each on 16 vCPUs (AMD EPYC, Intel Xeon).", "r²SCAN optical spectrum in VASP, 4 runs (97 to 102 atoms): 346 to 693 s each on 16 vCPUs (AMD EPYC, Intel Xeon).", "r²SCAN response to a field in VASP (again, by damped steps, as the Born charges had missed their sum rule), 3 runs (97 to 102 atoms): 1,626 to 2,547 s each on 16 vCPUs (AMD EPYC)."]}